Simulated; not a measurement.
{"title": "First ligand exchange, on AlN(10-10), with one NH₂ on each top Al and one H on each top N: Sn(NMe₂)₄ binds at N–H and loses NMe₂ as HNMe₂", "sort": "first ligand exchange", "process": "Steps of this sort occur in a precursor's half-cycle of atomic layer deposition. These molecules and this surface are one of many combinations that were calculated for comparison, and need not be a working process.", "equation": "N–H* + Sn(NMe₂)₄ → N–Sn(NMe₂)₃* + HNMe₂", "notation": "A star marks what is bound to the surface. NMe₂ is dimethylamido.", "surface": "AlN(10-10), with one NH₂ on each top Al and one H on each top N", "molecules": ["Sn(NMe₂)₄, tetrakis(dimethylamido)tin (TDMASn)", "HNMe₂, dimethylamine"], "series": [{"series": "on several surfaces: Sn(NMe₂)₄ binds at X–H and loses NMe₂ as HNMe₂", "what_changes": "the surface", "here": "AlN(10-10), with one NH₂ on each top Al and one H on each top N"}, {"series": "on AlN(10-10), with one NH₂ on each top Al and one H on each top N: M(NMe₂)₄ binds at N–H and loses NMe₂ as HNMe₂", "what_changes": "the central atom M", "here": "Sn"}], "method": {"slab": "The slab was cut from the bulk crystal, with 4 bilayers and the same ending on its back. That and the lowest 2 bilayers are held. The best arrangements from annealing with the learned potential PET-MAD-S were at most 0.01 eV lower in DFT. The cell has r²SCAN+rVV10's own lattice constants. For this record DFT relaxed all but the 72 held atoms of the slab's 144 (Al₄₈N₆₀H₃₆), in a periodic cell of 10.56 by 9.95 Å at 118° (0.93 nm²) that is 32.5 Å high.", "dft": "Plane-wave PAW DFT in our DFT code, with a cutoff of 510 eV (around which the plane waves fade out), the Γ point alone, Gaussian smearing of 0.01 eV and a dipole correction. Each gas is one molecule in a box, at the same cutoff. Structures were converged on r²SCAN+rVV10's own forces, to 0.03 eV/Å unless a doubt says otherwise, by our optimiser, in which a learned potential only chooses the next point. Each energy is then a single point with a search for lower electronic states, magnetic ones included. The values in HSE06-D3(BJ), rev-vdW-DF2, RPBE and ωB97M-V are such single points on r²SCAN+rVV10's structures, and not those methods' own minima or saddles. RPBE has no dispersion term, so can put a state that dispersion binds, as it does a large adsorbed molecule, far too high.", "search": "Paths were searched with the potential PET-MAD (PET-MAD-S 1.6, learned from r²SCAN without spin), with D3(BJ) added. From 28 choices of reacting atoms it relaxed 224 poses with the bonds half made, tried to climb from 32 of them to saddles, and drove the bonds from 20 other starts, and found 35 paths, repeats included. The choices were of these sorts: at an NH₂ bonded to one Al, with that group's own hydrogen; at an NH bonded to three Al, with that group's own hydrogen; at an NH₂ bonded to one Al, with the proton of a neighbour, an NH₂ bonded to one Al; at an NH bonded to three Al, with the proton of a neighbour, an NH₂ bonded to one Al; at an NH₂ bonded to one Al, with the proton of a neighbour, an NH bonded to three Al; at an NH bonded to three Al, with the proton of a neighbour, an NH bonded to three Al; at an NH bonded to three Al, with that group's own hydrogen, from a start that also touches an NH₂ bonded to one Al; at an NH₂ bonded to one Al, with that group's own hydrogen, from a start that also touches an NH bonded to three Al; and 2 more. A second learned potential made 180 further searches for saddles and relaxed 200 poses of the adsorbed gas. 10 of the lowest paths were then tried in DFT. The record gives one that runs downhill from the gas if there is one, and otherwise the lowest, preferring those without side reactions. Each saddle has a negative curvature in DFT, and was followed down on both sides. A lower path, or another reaction altogether, may exist. Any barrier between the gas and the path's start wasn't searched for in DFT.", "zero_point_terms": "They are harmonic, from the vibrations of 16 atoms at and around the reacting bonds, with all the others held. Each is for r²SCAN+rVV10's own states, and needn't suit a method whose value is between others. None is given for a value whose free molecule isn't wholly among those atoms.", "warnings": "The optimiser's points go through the program's interface for dynamics, which can warn of a trajectory's energy whenever the search jumps to an unrelated structure. A real change of electronic state at a given structure shows against its single point, and is then listed as a doubt."}, "known_errors": ["This sort of step missed our check against measurements. Against 4 measured apparent activation energies, of silanes with silica's OH and of water with Al–CH₃, with zero-point terms added, r²SCAN+rVV10 was off by 0.27 eV on average (31% of their mean size), and too low in 2. On the same structures the error was 0.26 eV (30%) in HSE06-D3(BJ), 0.28 eV (33%) in rev-vdW-DF2, 0.48 eV (56%) in RPBE. Of 5 differences over 0.3 eV between those cases, r²SCAN+rVV10 had the right sign in 3, and was off by 0.45 eV (55%) on average. One reference was measured in supercritical CO₂, and one is our slope through two measured rates. No barrier of a metal precursor, or on a nitride, was checked. As a rough test of energies, one molecule's ligand exchanges in r²SCAN+rVV10 released this share of a whole cycle's measured heat, which includes the film's condensation: 72% for Al₂O₃.", "In 97 random steps of this kind, searched with one potential, a second search with twice the tries found a path more than 0.1 eV lower, or one with no barrier, in 16, where barriers averaged 0.9 eV. Three slower ones hadn't ended, and neither search can find a mechanism that wasn't among its routes.", "On our structures, mostly of non-metals, VASP's single points repeated 133 of r²SCAN+rVV10's barriers to 0.008 eV on average (1% of their mean size), and 159 reaction energies to 0.012 eV (1%). A finer k-mesh moved such values by under 0.01 eV on average (under 1%), and by 0.17 eV at most.", "Energies are electronic ones, extrapolated to no smearing, with no zero-point, thermal or entropy terms and no spin–orbit coupling. They hold for this slab and coverage, and the slab's size wasn't varied for this case."], "doubts": ["Some of these results are doubtful; see the notes after them."], "reacting_bonds": {"site_and_mechanism": "at an NH₂ bonded to one Al, with the proton of a neighbour, an NH bonded to three Al", "bonds_to_form": ["H118–N156", "Sn145–N103"], "bonds_to_break": ["N94–H118"], "bonds_free_to_break_or_stay": ["Sn145–N156"]}, "outcome": "One saddle was found on the path.", "values": [{"quantity": "barrier", "definition": "The energy of the saddle less that of the adsorbed complex. The path itself starts 0.60 eV above the latter, and no barrier between those two was calculated.", "eV": {"r²SCAN+rVV10": 0.78, "HSE06-D3(BJ)": 0.98, "rev-vdW-DF2": 1.02, "RPBE": 2.41, "ωB97M-V": 1.01}, "agreement": "The slab's 4 methods with dispersion span 0.24 eV, or 31% of r²SCAN+rVV10's value.", "zero_point_term_to_add_eV": {"r²SCAN+rVV10": -0.1}}, {"quantity": "saddle's energy from the gas", "definition": "The energy of the saddle less that of the reactants apart. It's negative where the saddle lies below the gas's level.", "eV": {"r²SCAN+rVV10": -0.09, "HSE06-D3(BJ)": 0.03, "rev-vdW-DF2": 0.28, "RPBE": 3.08, "ωB97M-V": 0.07}, "agreement": "The slab's 4 methods with dispersion disagree on the sign, and span 0.37 eV. RPBE, without dispersion, has the opposite sign to r²SCAN+rVV10."}, {"quantity": "reverse barrier", "definition": "The energy of the saddle less that of the path's end.", "eV": {"r²SCAN+rVV10": 0.57, "HSE06-D3(BJ)": 0.58, "rev-vdW-DF2": 0.54, "RPBE": 0.78, "ωB97M-V": 0.73}, "agreement": "The slab's 4 methods with dispersion span 0.19 eV, or 33% of r²SCAN+rVV10's value.", "zero_point_term_to_add_eV": {"r²SCAN+rVV10": -0.17}}, {"quantity": "largest rise", "definition": "Each method's own largest rise from one state to a later one, between the reactants and the products, among the states that it calculated. In r²SCAN+rVV10 it's from the adsorbed complex to the saddle.", "eV": {"r²SCAN+rVV10": 0.78, "HSE06-D3(BJ)": 0.98, "rev-vdW-DF2": 1.02, "RPBE": 3.08, "ωB97M-V": 1.01}, "agreement": "The slab's 4 methods with dispersion span 0.24 eV, or 31% of r²SCAN+rVV10's value.", "zero_point_term_to_add_eV": {"r²SCAN+rVV10": -0.1}}, {"quantity": "adsorption energy", "definition": "The energy of the adsorbed complex less that of the reactants apart. It's negative where the gas binds, before it reacts. Only places near the reacting sites were searched.", "eV": {"r²SCAN+rVV10": -0.87, "HSE06-D3(BJ)": -0.94, "rev-vdW-DF2": -0.73, "RPBE": 0.66, "ωB97M-V": -0.94}, "agreement": "The slab's 4 methods with dispersion agree on the sign, and span 0.21 eV, or 24% of r²SCAN+rVV10's value. RPBE, without dispersion, has the opposite sign to r²SCAN+rVV10."}, {"quantity": "reaction energy", "definition": "The energy of the products apart less that of the reactants apart. It's negative where the step releases energy. The surface after was relaxed from this path's end, and may not be in its lowest form.", "eV": {"r²SCAN+rVV10": -0.51, "HSE06-D3(BJ)": -0.58, "rev-vdW-DF2": -0.32, "RPBE": 0.91, "ωB97M-V": -0.49}, "agreement": "The slab's 4 methods with dispersion agree on the sign, and span 0.26 eV, or 51% of r²SCAN+rVV10's value. RPBE, without dispersion, has the opposite sign to r²SCAN+rVV10."}, {"quantity": "reaction energy to the lowest product found", "definition": "The same equation's energy, to the lowest product of a separate search over sites and conformers, which a learned potential proposed and DFT relaxed. No path to that product was calculated. This case's series take this value. Its route or site, before it relaxed: at an NH₂ bonded to one Al, with the proton of a neighbour, an NH₂ bonded to one Al. In it N103 is bonded to H105, Al87 and Sn145; H104 is bonded to N109; N109 is bonded to H104, H110, Al89 and Sn145; Sn145 is bonded to N103, N174, N165, N147 and N109.", "eV": {"r²SCAN+rVV10": -0.83, "HSE06-D3(BJ)": -0.89, "rev-vdW-DF2": -0.6, "RPBE": 0.73, "ωB97M-V": -0.85}, "agreement": "The slab's 4 methods with dispersion agree on the sign, and span 0.29 eV, or 35% of r²SCAN+rVV10's value. RPBE, without dispersion, has the opposite sign to r²SCAN+rVV10."}, {"quantity": "reaction energy before anything leaves", "definition": "The energy of the path's end less that of the reactants apart.", "eV": {"r²SCAN+rVV10": -0.66, "HSE06-D3(BJ)": -0.55, "rev-vdW-DF2": -0.25, "RPBE": 2.29, "ωB97M-V": -0.66}, "agreement": "The slab's 4 methods with dispersion agree on the sign, and span 0.41 eV, or 62% of r²SCAN+rVV10's value. RPBE, without dispersion, has the opposite sign to r²SCAN+rVV10."}, {"quantity": "desorption energy of what leaves", "definition": "The energy of the products apart less that of the path's end. It includes the surface's relaxation afterwards, and no barrier to it was searched for.", "eV": {"r²SCAN+rVV10": 0.15, "HSE06-D3(BJ)": -0.03, "rev-vdW-DF2": -0.06, "RPBE": -1.38, "ωB97M-V": 0.17}, "agreement": "The slab's 4 methods with dispersion disagree on the sign, and span 0.23 eV, or 153% of r²SCAN+rVV10's value. RPBE, without dispersion, has the opposite sign to r²SCAN+rVV10."}], "rate_constants": {"about": "log₁₀ of rates in s⁻¹ over one saddle at one site, by harmonic transition-state theory. Each takes its method's energies, and r²SCAN+rVV10's quantum vibrations of the atoms that the zero-point terms cover, with those under 50 cm⁻¹ raised to that. The spread is that of the methods with dispersion. It isn't the whole error, since tunnelling, other paths, anharmonic motion and the other atoms' entropy are left out. None is given where a barrier is too low for the theory, or from a molecule that the method binds by under 3kT. They haven't been checked against measurements, and aren't rates of growth or etching.", "tables": [{"of": "From the adsorbed complex over the saddle. The molecule can desorb instead, so this doesn't rank gases by how readily they react.", "rates": [{"celsius": 100, "log10_per_second": {"r²SCAN+rVV10": 3.5, "HSE06-D3(BJ)": 0.9, "rev-vdW-DF2": 0.3, "RPBE": null, "ωB97M-V": 0.4}, "spread_in_decades": 3.2}, {"celsius": 200, "log10_per_second": {"r²SCAN+rVV10": 5.5, "HSE06-D3(BJ)": 3.4, "rev-vdW-DF2": 2.9, "RPBE": null, "ωB97M-V": 3.0}, "spread_in_decades": 2.6}, {"celsius": 300, "log10_per_second": {"r²SCAN+rVV10": 6.7, "HSE06-D3(BJ)": 5.0, "rev-vdW-DF2": 4.7, "RPBE": null, "ωB97M-V": 4.7}, "spread_in_decades": 2.0}, {"celsius": 400, "log10_per_second": {"r²SCAN+rVV10": 7.6, "HSE06-D3(BJ)": 6.2, "rev-vdW-DF2": 5.9, "RPBE": null, "ωB97M-V": 5.9}, "spread_in_decades": 1.7}]}, {"of": "Backwards from the path's end over the saddle. The molecule can desorb instead, so this doesn't rank gases by how readily they react.", "rates": [{"celsius": 100, "log10_per_second": {"r²SCAN+rVV10": 7.3, "HSE06-D3(BJ)": null, "rev-vdW-DF2": null, "RPBE": null, "ωB97M-V": 5.2}}, {"celsius": 200, "log10_per_second": {"r²SCAN+rVV10": 8.5, "HSE06-D3(BJ)": null, "rev-vdW-DF2": null, "RPBE": null, "ωB97M-V": 6.8}}, {"celsius": 300, "log10_per_second": {"r²SCAN+rVV10": null, "HSE06-D3(BJ)": null, "rev-vdW-DF2": null, "RPBE": null, "ωB97M-V": 7.9}}]}]}, "states": {"about": "All of these are r²SCAN+rVV10's, unless a key names another method. An atom's number is its place in the cell, and a bonded neighbour is any atom within about 1.3 times the sum of the covalent radii, which at a saddle can be a mere contact. Energies count from the surface before the step, with any arriving gas far away. An imaginary wavenumber is from DFT's curvature along a direction that the optimiser's model gave, so its size is a lower limit. Stiff vibrations are the harmonic ones above 1300 cm⁻¹, of the atoms around the reacting bonds alone. A slab's gap and edges are those of the whole thin slab at its k-points, surface states and underside included, so they aren't the material's own. Where a molecule has no bound empty level, its LUMO is a state of its box. The dipole is the whole cell's, and is positive where its positive end is on top.", "in_order": [{"state": "the surface before the step", "is": "a minimum", "lengths_Å": {"N94–H118": 1.03}, "stiff_vibrations_per_cm": [1580, 3315, 3474, 3579], "bonded_neighbours_Å": {"N94": "H118 1.03, Al75 1.88, Al77 1.88, Al88 1.90", "N103": "H105 1.01, H104 1.02, Al87 1.83", "H118": "N94 1.03"}, "bader_charges_e": {"N94": -2.1, "N103": -1.55, "H118": 0.4}, "gap_eV": {"r²SCAN+rVV10": 4.15, "HSE06-D3(BJ)": 4.92}, "band_edges_from_the_vacuum_eV": {"r²SCAN+rVV10": {"highest_filled": -5.27, "lowest_empty": -1.12}, "HSE06-D3(BJ)": {"highest_filled": -5.93, "lowest_empty": -1.01}}, "dipole_e_Å": 0.0}, {"state": "the arriving gas", "is": "a molecule of SnC₈H₂₄N₄", "lengths_Å": {"Sn145–N156": 2.03}, "bonded_neighbours_Å": {"Sn145": "N165 2.03, N147 2.03, N174 2.03, N156 2.03", "N156": "C157 1.45, C155 1.45, Sn145 2.03"}, "bader_charges_e": {"Sn145": 2.14, "N156": -1.23}, "homo_lumo_gap_eV": {"r²SCAN+rVV10": 3.89, "HSE06-D3(BJ)": 4.82}}, {"state": "the adsorbed complex", "is": "a minimum off the path, the lowest that was found with the gas whole, which may lie at another site", "energy_eV": -0.87, "lengths_Å": {"Sn145–N156": 2.02, "N165–H105": 2.13, "Sn145–H105": 2.95}, "stiff_vibrations_per_cm": [1591, 3314, 3377, 3521], "bonded_neighbours_Å": {"H105": "N103 1.02", "Sn145": "N156 2.02, N165 2.03, N174 2.04, N147 2.05", "N156": "C157 1.44, C155 1.45, Sn145 2.02", "N165": "C166 1.45, C164 1.45, Sn145 2.03"}, "bader_charges_e": {"H105": 0.39, "Sn145": 2.16, "N156": -1.26, "N165": -1.25, "sum over the atoms from the gas": -0.01}, "gap_eV": {"r²SCAN+rVV10": 3.78, "HSE06-D3(BJ)": 4.46}, "dipole_e_Å": 0.14}, {"state": "the path's start", "is": "a minimum", "energy_eV": -0.26, "lengths_Å": {"H118–N156": 2.03, "Sn145–N103": 2.32, "N94–H118": 1.05, "Sn145–N156": 2.17}, "other_bonds_since_the_reactants": "N97–Sn145 formed"}, {"state": "the saddle", "is": "a saddle", "energy_eV": -0.09, "lengths_Å": {"H118–N156": 1.42, "Sn145–N103": 2.25, "N94–H118": 1.28, "Sn145–N156": 2.27}, "angles_deg": {"N94–H118–N156": 170, "Sn145–N156–H118": 125, "N156–Sn145–N103": 75}, "imaginary_wavenumber_per_cm": 1131, "stiff_vibrations_per_cm": [1459, 1502, 1581, 3373, 3471], "bonded_neighbours_Å": {"N94": "H118 1.28, Al75 1.86, Al77 1.87, Al88 1.89", "N103": "H105 1.02, H104 1.02, Al87 1.90, Sn145 2.25", "H118": "N94 1.28", "Sn145": "N147 2.09, N174 2.11, N165 2.16, N103 2.25, N156 2.27, N97 2.41", "N156": "C155 1.46, C157 1.47, Sn145 2.27"}, "bader_charges_e": {"N94": -2.27, "N103": -1.48, "H118": 0.47, "Sn145": 2.26, "N156": -1.15}, "gap_eV": {"r²SCAN+rVV10": 2.52, "HSE06-D3(BJ)": 3.28}, "dipole_e_Å": -0.41, "other_bonds_since_the_reactants": "N97–Sn145 formed"}, {"state": "the path's end", "is": "a minimum", "energy_eV": -0.66, "lengths_Å": {"H118–N156": 1.03, "Sn145–N103": 2.26, "N94–H118": 2.21, "Sn145–N156": 2.4}, "stiff_vibrations_per_cm": [1301, 1517, 1579, 3169, 3397, 3461], "bonded_neighbours_Å": {"N94": "Al75 1.81, Al77 1.82, Al88 1.84", "N103": "H104 1.02, H105 1.02, Al87 1.93, Sn145 2.26", "H118": "N156 1.03", "Sn145": "N174 2.10, N147 2.10, N165 2.14, N103 2.26, N97 2.31, N156 2.40", "N156": "H118 1.03, C155 1.47, C157 1.48, Sn145 2.40"}, "bader_charges_e": {"N94": -2.42, "N103": -1.45, "H118": 0.41, "Sn145": 2.27, "N156": -1.11}, "gap_eV": {"r²SCAN+rVV10": 2.88, "HSE06-D3(BJ)": 3.83}, "dipole_e_Å": -0.07, "other_bonds_since_the_reactants": "N97–Sn145 formed"}, {"state": "the surface after the step", "is": "a minimum", "lengths_Å": {"Sn145–N103": 2.16}, "stiff_vibrations_per_cm": [1598, 3243, 3430], "bonded_neighbours_Å": {"N94": "Al75 1.80, Al77 1.81, Al88 1.83", "N103": "H105 1.02, H104 1.03, Al87 1.90, Sn145 2.16", "Sn145": "N174 2.05, N165 2.09, N147 2.09, N103 2.16, N97 2.28"}, "bader_charges_e": {"N94": -2.43, "N103": -1.51, "Sn145": 2.2}, "gap_eV": {"r²SCAN+rVV10": 3.42, "HSE06-D3(BJ)": 4.33}, "band_edges_from_the_vacuum_eV": {"r²SCAN+rVV10": {"highest_filled": -4.62, "lowest_empty": -1.2}, "HSE06-D3(BJ)": {"highest_filled": -5.24, "lowest_empty": -0.92}}, "dipole_e_Å": 0.15, "other_bonds_since_the_reactants": "N97–Sn145 formed"}, {"state": "the leaving gas", "is": "a molecule of C₂H₇N", "lengths_Å": {"H118–N156": 1.01}, "stiff_vibrations_per_cm": [1477, 3516], "bonded_neighbours_Å": {"H118": "N156 1.01", "N156": "H118 1.01, C155 1.45, C157 1.45"}, "bader_charges_e": {"H118": 0.34, "N156": -1.03}, "homo_lumo_gap_eV": {"r²SCAN+rVV10": 5.15, "HSE06-D3(BJ)": 5.61}}]}, "structures": {"about": "Positions in Å of the reacting groups and the atoms that hold them, with the vacuum along +z. The slab is periodic in its plane, so two bonded atoms may be printed a cell apart. The minima and saddles are r²SCAN+rVV10's.", "the path's start": "Al75 0.41 5.86 16.61; Al77 3.10 7.32 16.62; Al87 0.58 8.84 17.56; Al88 2.96 4.36 17.53; N94 2.05 6.03 17.49; N97 -1.82 7.00 19.36; N103 0.77 8.97 19.43; H104 1.72 8.74 19.69; H105 0.66 9.96 19.67; H118 1.78 6.28 18.48; Sn145 -0.36 7.86 21.13; C146 0.26 8.84 23.99; N147 0.82 8.64 22.67; C148 2.00 9.45 22.50; H149 0.15 9.91 24.24; H150 0.91 8.40 24.77; H151 -0.72 8.38 24.07; H152 2.54 9.20 21.60; H153 2.70 9.30 23.34; H154 1.79 10.54 22.48; C155 0.66 5.05 20.65; N156 1.06 6.41 20.37; C157 2.43 6.58 20.86; H158 -0.43 4.93 20.62; H159 0.97 4.68 21.64; H160 1.09 4.37 19.91; H161 3.05 5.75 20.49; H162 2.88 7.50 20.50; H163 2.50 6.58 21.96; C164 -3.14 9.08 21.62; N165 -1.85 9.44 21.04; C166 -1.37 10.60 21.78; H167 -3.76 9.97 21.73; H168 -3.71 8.40 20.97; H169 -3.07 8.61 22.62; H170 -2.07 11.45 21.64; H171 -0.39 10.93 21.43; H172 -1.30 10.45 22.86; C173 -0.60 5.83 23.43; N174 -1.37 6.53 22.42; C175 -2.61 5.84 22.20; H176 0.41 6.24 23.50; H177 -0.51 4.75 23.21; H178 -1.07 5.91 24.42; H179 -3.31 6.42 21.61; H180 -3.12 5.61 23.15; H181 -2.48 4.85 21.69", "the saddle": "Al75 0.44 5.86 16.63; Al77 3.08 7.29 16.66; Al87 0.59 8.83 17.52; Al88 2.95 4.40 17.55; N94 2.02 6.05 17.57; N97 -1.75 6.99 19.33; N103 0.80 8.97 19.41; H104 1.79 8.87 19.63; H105 0.59 9.95 19.63; H118 1.62 6.30 18.76; Sn145 -0.24 7.81 21.03; C146 0.42 8.64 23.91; N147 0.97 8.51 22.58; C148 2.14 9.34 22.45; H149 0.31 9.70 24.21; H150 1.07 8.17 24.67; H151 -0.56 8.18 23.98; H152 2.66 9.16 21.51; H153 2.86 9.14 23.25; H154 1.91 10.43 22.51; C155 0.85 5.01 20.44; N156 1.26 6.38 20.13; C157 2.61 6.58 20.69; H158 -0.24 4.93 20.52; H159 1.25 4.65 21.39; H160 1.17 4.33 19.66; H161 3.26 5.75 20.39; H162 3.05 7.50 20.30; H163 2.60 6.64 21.78; C164 -3.02 9.00 21.66; N165 -1.74 9.37 21.07; C166 -1.25 10.53 21.80; H167 -3.65 9.90 21.78; H168 -3.60 8.32 21.02; H169 -2.94 8.53 22.65; H170 -1.95 11.37 21.68; H171 -0.27 10.86 21.43; H172 -1.16 10.37 22.88; C173 -0.34 5.66 23.25; N174 -1.15 6.39 22.30; C175 -2.39 5.70 22.09; H176 0.66 6.09 23.33; H177 -0.24 4.60 22.99; H178 -0.80 5.70 24.26; H179 -3.13 6.31 21.57; H180 -2.85 5.43 23.05; H181 -2.29 4.74 21.53", "the path's end": "Al75 0.46 5.86 16.62; Al77 3.06 7.28 16.64; Al87 0.58 8.79 17.52; Al88 2.92 4.44 17.55; N94 2.03 6.05 17.50; N97 -1.79 6.92 19.38; N103 0.66 8.84 19.44; H104 1.63 8.66 19.71; H105 0.54 9.84 19.64; H118 1.20 6.27 19.53; Sn145 -0.60 7.93 21.09; C146 0.07 9.07 23.86; N147 0.63 8.76 22.56; C148 1.80 9.57 22.34; H149 -0.05 10.16 24.02; H150 0.72 8.71 24.67; H151 -0.91 8.61 23.99; H152 2.39 9.22 21.49; H153 2.47 9.53 23.21; H154 1.57 10.65 22.17; C155 0.65 4.96 20.98; N156 1.08 6.30 20.55; C157 2.43 6.55 21.09; H158 -0.43 4.84 20.86; H159 0.86 4.83 22.04; H160 1.16 4.20 20.41; H161 3.05 5.66 20.97; H162 2.90 7.37 20.53; H163 2.35 6.83 22.14; C164 -3.44 8.93 21.44; N165 -2.14 9.42 21.01; C166 -1.82 10.58 21.83; H167 -4.16 9.75 21.48; H168 -3.85 8.19 20.74; H169 -3.43 8.47 22.45; H170 -2.51 11.40 21.60; H171 -0.80 10.93 21.63; H172 -1.91 10.39 22.91; C173 -0.71 6.07 23.59; N174 -1.44 6.58 22.45; C175 -2.64 5.81 22.26; H176 0.28 6.52 23.65; H177 -0.59 4.97 23.54; H178 -1.24 6.28 24.54; H179 -3.31 6.25 21.52; H180 -3.21 5.72 23.19; H181 -2.44 4.76 21.93"}, "notes_on_the_results": {"doubts": ["The path's start lies 0.60 eV above the adsorbed complex. No path up to it was converged, so a higher saddle may lie there. Or a much easier way may start from that complex.", "Another proposed path, which might be lower, came to nothing in DFT. The path has a hump, at which no saddle was found.", "In the saddle the molecule comes within 2.5 Å of its periodic image, so the values are those of a crowded layer."]}, "run_times": ["search for the step's paths with the learned potential PET-MAD and D3(BJ) (181 atoms): 12,859 s on 16 vCPUs (AMD EPYC).", "first guesses at the step's saddles with the learned potential PET-MAD and D3(BJ) (181 atoms): 955 s on 16 vCPUs (AMD EPYC).", "searches for saddles and their ends with a learned potential, and not DFT, 3 runs (181 atoms): 72 to 483 s each on one shared H100.", "turning groups about their bonds, with no energies: 4 s on 4 vCPUs (AMD EPYC).", "relaxations with a learned potential, and not DFT, 2 runs (171 to 181 atoms): 36 to 53 s each on one shared H100.", "checks of the proposed structures with the learned potential PET-MAD and D3(BJ), 2 runs (181 atoms): 87 to 417 s each on 8 vCPUs (AMD EPYC).", "r²SCAN+rVV10 relaxation in our DFT code, with the learned potential PET-MAD choosing the steps, 10 runs (144 to 181 atoms): 49 to 620 s each on 16 vCPUs (AMD EPYC, Intel Xeon).", "r²SCAN+rVV10 single point in our DFT code, with a search for lower electronic states, 13 runs (144 to 181 atoms): 47 to 304 s each on 16 vCPUs (AMD EPYC, AMD EPYC 9755, Intel Xeon).", "r²SCAN+rVV10 relaxation of a molecule in our DFT code, with the learned potential PET-MAD choosing the steps (37 atoms): 61 s on 16 vCPUs (Intel Xeon).", "r²SCAN+rVV10 single point of a molecule in our DFT code, with a search for lower electronic states (37 atoms): 39 s on 16 vCPUs (AMD EPYC).", "r²SCAN+rVV10 search for saddles and their ends in our DFT code, with the learned potential PET-MAD choosing the steps (181 atoms): 7,015 s on 16 vCPUs (Intel Xeon).", "search for the lowest product with the learned potential PET-MAD and D3(BJ) (181 atoms): 1,134 s on 16 vCPUs (AMD EPYC).", "r²SCAN+rVV10 relaxation of a molecule in our DFT code, with the learned potential PET-MAD choosing the steps, 2 runs (10 atoms): 27 to 53 s each on 8 vCPUs (AMD EPYC, Intel Xeon).", "r²SCAN+rVV10 single point of a molecule in our DFT code, with a search for lower electronic states, 2 runs (10 atoms): 24 to 68 s each on 8 vCPUs (AMD EPYC, Intel Xeon).", "rev-vdW-DF2 single point in our DFT code, with a search for lower electronic states, 2 runs (144 to 171 atoms): 39 to 42 s each on 16 vCPUs (AMD EPYC).", "RPBE single point in our DFT code, with a search for lower electronic states, 2 runs (144 to 171 atoms): 25 to 28 s each on 16 vCPUs (AMD EPYC).", "HSE06-D3(BJ) single point in our DFT code, with a search for lower electronic states (171 atoms): 278 s on 16 vCPUs (Intel Xeon).", "ωB97M-V single point in our DFT code, with a search for lower electronic states (171 atoms): 520 s on 16 vCPUs (AMD EPYC).", "rev-vdW-DF2 single point of a molecule in our DFT code, with a search for lower electronic states (37 atoms): 21 s on 16 vCPUs (AMD EPYC).", "RPBE single point of a molecule in our DFT code, with a search for lower electronic states (37 atoms): 19 s on 16 vCPUs (AMD EPYC).", "HSE06-D3(BJ) single point of a molecule in our DFT code, with a search for lower electronic states (37 atoms): 11 s on one H200.", "ωB97M-V single point of a molecule in our DFT code, with a search for lower electronic states (37 atoms): 24 s on one H100.", "rev-vdW-DF2 single point of a molecule in our DFT code, with a search for lower electronic states (10 atoms): 24 s on 8 vCPUs (AMD EPYC).", "RPBE single point of a molecule in our DFT code, with a search for lower electronic states (10 atoms): 21 s on 8 vCPUs (AMD EPYC).", "HSE06-D3(BJ) single point of a molecule in our DFT code, with a search for lower electronic states (10 atoms): 24 s on 8 vCPUs (AMD EPYC).", "ωB97M-V single point of a molecule in our DFT code, with a search for lower electronic states (10 atoms): 56 s on 8 vCPUs (AMD EPYC).", "HSE06-D3(BJ) single point in our DFT code, with a search for lower electronic states (144 atoms): 16 s on one H200.", "ωB97M-V single point in our DFT code, with a search for lower electronic states (144 atoms): 25 s on one H200.", "rev-vdW-DF2 single points on 4 structures in our DFT code, with a search for lower electronic states (181 atoms): 171 s on 16 vCPUs (AMD EPYC).", "RPBE single points on 4 structures in our DFT code, with a search for lower electronic states (181 atoms): 96 s on 16 vCPUs (AMD EPYC).", "HSE06-D3(BJ) single points on 4 structures in our DFT code, with a search for lower electronic states (181 atoms): 1,255 s on 16 vCPUs (Intel Xeon).", "ωB97M-V single points on 4 structures in our DFT code, with a search for lower electronic states (181 atoms): 2,899 s on 16 vCPUs (Intel Xeon).", "r²SCAN+rVV10 force constants by finite differences in our DFT code, 6 runs (37 to 181 atoms): 316 to 1,563 s each on 16 vCPUs (AMD EPYC, Intel Xeon).", "r²SCAN+rVV10 force constants by finite differences in our DFT code (10 atoms): 82 s on 8 vCPUs (AMD EPYC)."]}